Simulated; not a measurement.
{"formula": "WH", "space_group": "P6_3/mmc", "property": "plasma frequency and Fermi velocity", "method": {"name": "r²SCAN", "program": "The DFT code and BoltzTraP2 26.3.1", "known_error": "In our tests on 28 metals, its plasma frequencies missed the measured ones by 13% in the median and were mostly too high, most of all in the magnets Fe and FeSn, at 1.7 and 2.6 times the measured."}, "notes": ["BoltzTraP2 interpolated the bands from 1056 irreducible k-points. The sums over the Fermi surface are at 300 K, without spin–orbit coupling. The plasma frequency is Drude's, unscreened. All electrons are taken to have one mean free path λ, which isn't calculated. Correlations that make electrons heavier are left out."], "structure": {"cell": {"a": 2.927, "c": 4.734}, "sites": [["W", "2c", "1/3", "2/3", 0.25], ["H", "2a", 0, 0, 0]], "relaxed_in": "r²SCAN", "starting_structure": "a calculated one from the Open Quantum Materials Database"}, "values": {"plasma_frequency_eV": 5.16, "rms_fermi_velocity_1e5_m_per_s": 5.54, "resistivity_times_mean_free_path_1e-16_ohm_m2": 10.6, "lowest_plasma_frequency_eV": 3.64, "highest_plasma_frequency_eV": 7.31, "resistivity_times_mean_free_path_along_best_axis_1e-16_ohm_m2": 5.6, "resistivity_times_mean_free_path_along_worst_axis_1e-16_ohm_m2": 19.4}, "ground_state": {"method": "r²SCAN", "program": "dft", "energy_above_hull_meV_per_atom": 191, "magnetic_order": "none"}, "notes_on_the_results": {"notes": ["The plasma frequency is 3.64 eV in the ab plane and 7.31 along c, with a root mean square of 5.16. On their own k-mesh, these sums have 0.29 states per eV and atom at the Fermi level.", "The resistivity times λ is 19.4 × 10⁻¹⁶ Ω m² in the ab plane and 5.60 along c, with a harmonic mean of 10.6."]}, "run_times": {"this_property": ["r²SCAN single point with band energies, 5 runs (4 atoms, 1,521 k-points): from 6 s (bands at 180 k-points) to 10 s (bands at 1,056 k-points) on 4 vCPUs (AMD EPYC), summing to 37 s.", "BoltzTraP2, band interpolation and Boltzmann transport, 3 runs (4 atoms, 5 bands): from 16 s (180 irreducible k-points) to 24 s (1,056 irreducible k-points) on 4 vCPUs (AMD EPYC), summing to 58 s.", "Together these used 6.3 vCPU-minutes."]}}